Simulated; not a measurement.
{"formula": "Bi4GeTe7", "space_group": "P-3m1", "property": "relaxed structure and ground state", "method": {"name": "PBE", "program": "dft", "in_general": "The crystal is relaxed with density functional theory in a plane-wave PAW code, using PBE, a GGA functional, with spin. DFT starts from a learned potential's guess (PET-MAD or PET-OMat) where that lies near the starting structure, and from the starting structure too where the guess goes far. A few collinear magnetic orders are tried wherever a moment survives, and the relaxation keeps the starting symmetry unless such an order lowers it. All this is at 0 K, for perfectly ordered crystals, without zero-point energy, spin–orbit coupling, a Hubbard U or long-range dispersion forces.", "caveats": ["Spin–orbit coupling, which is left out, may narrow or close this gap. In our tests on 266 insulators with bismuth, pooled over methods from PBE and r²SCAN to hybrids and G₀W₀, it took 0.45 eV off the gap in the median, and up to 1.7.", "The real crystal has Ge and Bi partly mixed. This is an ordered model of it."]}, "values": {"volume_Å3_per_atom": 35.11, "density_g_per_cm3": 7.1, "formation_energy_eV_per_atom": -0.211, "band_gap_eV": 0.68, "least_direct_gap_eV": 0.68, "magnetic_order": "none"}, "structure": {"cell": {"a": 4.411, "c": 24.998}, "sites": [["Bi", "2d", "1/3", "2/3", 0.1503], ["Bi", "2d", "1/3", "2/3", 0.4172], ["Ge", "1a", 0, 0, 0], ["Te", "1b", 0, 0, 0.5], ["Te", "2c", 0, 0, 0.2197], ["Te", "2d", "1/3", "2/3", 0.6522], ["Te", "2d", "1/3", "2/3", 0.9337]], "relaxed_in": "PBE", "starting_structure": "a calculated one from the Materials Project", "before_relaxation": {"space_group": "P-3m1", "cell": {"a": 4.383, "c": 24.914}, "sites": [["Bi", "2d", "1/3", "2/3", 0.1505], ["Bi", "2d", "1/3", "2/3", 0.4173], ["Ge", "1a", 0, 0, 0], ["Te", "1b", 0, 0, 0.5], ["Te", "2c", 0, 0, 0.2199], ["Te", "2d", "1/3", "2/3", 0.652], ["Te", "2d", "1/3", "2/3", 0.9335]]}}, "notes_on_the_results": {"notes": ["Relaxed Bi₄GeTe₇: space group P-3m1, 12 atoms in the primitive cell, 35.11 Å³ per atom, 7.10 g/cm³", "Neighbours: Bi1 and Bi2 have 6 Te at 3.08 to 3.30 Å [BiTe₆ octahedron, angles 84 to 92°]. Ge has 6 Te at 3.04 Å [GeTe₆ octahedron, angles 87 to 93°]. Te1 has 6 Bi at 3.28 Å. Te2 and Te3 have 3 Bi at 3.08 Å. Te4 has 3 Ge at 3.04 Å and 3 Bi at 3.30 Å.", "The strongest bonds, judged by their lengths, form layers, and the shortest contact between those is Te–Te at 4.09 Å.", "Formation energy: −0.211 eV per atom, from rhombohedral Bi (space group R-3m), Ge (space group Fd-3m) and trigonal Te (space group P3_121).", "Magnetism: no moments survive from a start with parallel spins.", "Band gap (PBE): 0.68 eV, direct, at A. Spin–orbit coupling, which is left out, may narrow or close this gap. In our tests on 266 insulators with bismuth, pooled over methods from PBE and r²SCAN to hybrids and G₀W₀, it took 0.45 eV off the gap in the median, and up to 1.7."]}, "run_times": {"this_calculation": ["PBE single point (12 atoms, 27 k-points, spin-polarised): 9 s on 4 vCPUs (AMD EPYC).", "PBE relaxation (12 atoms, 98 k-points, 7 steps): 24 s on 4 vCPUs (AMD EPYC).", "PBE relaxation (12 atoms, 144 k-points, 4 steps): 10 s on 16 vCPUs (AMD EPYC).", "PBE single point with band energies, 2 runs (12 atoms, 98 k-points): 9 s (bands at 4 k-points) and 19 s (bands at 38 k-points) on 4 vCPUs (AMD EPYC).", "Together these used 6.7 vCPU-minutes."]}}